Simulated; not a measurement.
{"formula": "Mg2(BO3)F", "space_group": "Pnma", "property": "Seebeck coefficient against doping and temperature", "of": {"carriers": "electrons"}, "method": {"name": "Boltzmann equation at a constant relaxation time, on HSE06's bands with spin–orbit coupling, as our own script fitted them to its levels and r²SCAN's", "program": "The DFT code and BoltzTraP2 26.3.1", "known_error": "In our only tests with gaps over 1 eV in r²SCAN, on three oxides and TiCoSb, whose gaps reach 2.2 eV, it fell short of all 14 measured coefficients, typically by a third. Our checks add no k-points between the lines that a note describes, so a value can occasionally be off by several times what they show, above all where many bands cross near an edge, as in a supercell."}, "notes": ["Each mass is that of one parabolic band with as many electrons and the same conductivity or Seebeck coefficient.", "The values without an axis are for grains of all orientations side by side.", "While one sign of carrier conducts, the coefficient depends on how the relaxation time changes with energy, and not on its length. The second set of values has scattering in proportion to the density of states, which in doped crystals missed measurements by more, nearly always falling short, and sometimes had the wrong sign.", "The highest power factor is sought among the dopings of 10¹⁷ to 10²¹ per cm³ that give the coefficient the carriers' own sign, and leave the Fermi level within 0.5 eV of the gap.", "Doping only moves the Fermi level in the static crystal's bands, which is crude at 10²¹ per cm³. Phonon drag and polarons are left out, and whether the crystal can be so doped or so heated isn't calculated.", "The remaining notes are on the crystal's structure and ground state.", "The gap in r²SCAN is typically 20 to 30% too narrow, by our tests."], "values": {"net_doping_per_cm3": [1e+18, 1e+19, 1e+20, 1e+21], "seebeck_coefficient_microvolt_per_K": {"300 K": [-396, -206, -65, null], "600 K": [-487, -291, -119, null], "900 K": [-540, -344, -161, null]}, "seebeck_coefficient_with_scattering_by_density_of_states_microvolt_per_K": {"300 K": [-352, -166, -43, null], "600 K": [-440, -246, -84, null], "900 K": [-492, -296, -120, null]}, "seebeck_coefficient_by_axis_microvolt_per_K": {"a": {"300 K": [-396, -206, -64, null], "600 K": [-486, -291, -118, null], "900 K": [-540, -343, -160, null]}, "b": {"300 K": [-396, -206, -66, null], "600 K": [-488, -292, -121, null], "900 K": [-542, -345, -162, null]}, "c": {"300 K": [null, null, -65, null], "600 K": [-486, -291, -118, null], "900 K": [-539, -342, -160, null]}}, "conductivity_over_relaxation_time_1e18_per_ohm_m_s": {"300 K": [0.06, 0.6, 5.8, null], "600 K": [0.059, 0.58, 5.7, null], "900 K": [0.057, 0.57, 5.6, null]}, "conductivity_over_relaxation_time_by_axis_1e18_per_ohm_m_s": {"a": {"300 K": [0.051, 0.51, 4.9, null], "600 K": [0.05, 0.5, 4.8, null], "900 K": [0.049, 0.49, 4.7, null]}, "b": {"300 K": [0.075, 0.74, 7.3, null], "600 K": [0.074, 0.73, 7.2, null], "900 K": [0.072, 0.72, 7.1, null]}, "c": {"300 K": [null, null, 5.1, null], "600 K": [0.052, 0.52, 5.1, null], "900 K": [0.051, 0.51, 5.0, null]}}, "fermi_level_above_the_conduction_band_bottom_eV": {"300 K": [-0.05, 0.02, 0.16, null], "600 K": [-0.16, -0.04, 0.15, null], "900 K": [-0.29, -0.11, 0.12, null]}, "conductivity_mass_in_electron_masses": {"300 K": [0.47, 0.47, 0.49, null], "600 K": [0.48, 0.48, 0.49, null], "900 K": [0.49, 0.49, 0.5, null]}, "seebeck_mass_in_electron_masses": {"300 K": [0.47, 0.47, 0.48, null], "600 K": [0.47, 0.48, 0.48, null], "900 K": [0.48, 0.48, 0.49, null]}, "highest_power_factor_over_relaxation_time_1e10_W_per_m_K2_s": {"300 K": 2.9, "600 K": 8.1, "900 K": 15}, "doping_at_that_power_factor_per_cm3": {"300 K": 3e+19, "600 K": 8e+19, "900 K": 2e+20}, "seebeck_coefficient_at_that_power_factor_microvolt_per_K": {"300 K": -127, "600 K": -131, "900 K": -130}, "gap_of_these_bands_eV": 6.54}, "structure": {"cell": {"a": 9.328, "b": 3.091, "c": 9.41}, "sites": [["Mg", "4c", 0.1017, 0.25, 0.1813], ["Mg", "4c", 0.1345, 0.25, 0.57], ["B", "4c", 0.173, 0.25, 0.87], ["O", "4c", 0.0285, 0.25, 0.8571], ["O", "4c", 0.2387, 0.25, 0.0025], ["O", "4c", 0.2569, 0.25, 0.7483], ["F", "4c", 0.0081, 0.25, 0.39]], "relaxed_in": "r²SCAN", "starting_structure": "a measured one from the Crystallography Open Database"}, "ground_state": {"method": "r²SCAN", "program": "dft", "energy_above_hull_meV_per_atom": 4, "magnetic_order": "none"}, "notes_on_the_results": {"notes": ["The bands are r²SCAN's, corrected by a fit to HSE06's own levels at 38 k-points. Near the edges the fit misses a point that is left out of it by about 1 meV, on average.", "The bands have a gap of 6.54 eV, against a gap of 5.41 eV in r²SCAN with spin–orbit coupling.", "Within 0.3 eV of their bottom, the conduction bands have minima at Γ (one valley).", "The sums count the calculated bands' states within 1.2 eV of the band edges, with BoltzTraP2's limit on the Fermi function's argument (fd._FD_XMAX) set to 60. For the second set, our script finds the mean squared velocity at each energy in bins of 0.005 meV, on up to eight randomly shifted k-meshes.", "BoltzTraP2 interpolated the bands from 477 k-points that symmetry leaves distinct, and misses further points near the edges by about 1 meV. The crystal's lattice planes lie up to 9.4 Å apart, so each k-point near a band edge was put on a line of 12 across the zone, at right angles to those planes. As a check, the sums were repeated with lines of half as many, and with a Fourier series that is smoother from one line to the next, each time with other random shifts. That changes the given tables of Seebeck coefficients and conductivities by 5% or less, with a coefficient's size taken as at least 86 μV/K and at most 500. Any that it changes by over 5%, or doesn't give, is null, as is an axis's coefficient wherever its conductivity is. So is any mass or power factor that rests on one, or itself changes by over 10%, or whose best doping isn't settled.", "A Seebeck coefficient is also null where the Fermi level would lie over 0.5 eV beyond the gap, which wasn't calculated."]}, "run_times": {"this_property": ["r²SCAN+SOC single point with band energies, 10 runs (28 atoms, 32 k-points): from 15 s (bands at 8 k-points) to 2.8 min (bands at 81 k-points) on 16 vCPUs, summing to 8.4 min.", "Gaussian-process model of a hybrid's correction to the bands, 3 runs: 2 to 3 s each on 4 vCPUs (AMD EPYC), summing to 7 s.", "HSE06+SOC single point with band energies, 3 runs (28 atoms, 12 k-points, light settings): from 87 s (bands at 9 k-points) to 2.4 min (bands at 12 k-points) on 32 vCPUs (AMD EPYC), summing to 5.8 min.", "BoltzTraP2, band interpolation and Boltzmann transport, 3 runs (28 atoms, 14 bands): from 24 s to 32 s (both of those: 477 irreducible k-points) on 4 vCPUs (Intel Xeon), summing to 80 s.", "BoltzTraP2, band interpolation and search for valleys (28 atoms, 14 bands, 159 irreducible k-points): 3 s on 4 vCPUs (Intel Xeon).", "Together these used 5.4 vCPU-hours."]}}